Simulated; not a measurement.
{"formula": "CoFe3V2(PO4)6", "space_group": "P1", "property": "relaxed structure and formation energy", "method": {"name": "r²SCAN+U (U = 2.3 eV on Co, 2.5 eV on Fe and 1 eV on V)", "program": "dft", "known_error": "On oxides and halides with a U in our tests, it missed measured formation enthalpies by 0.03 eV per atom and volumes by 1% on average. Its competing phases and elements may have used any of our builds. Put on one zero, their energies agreed within 0.13 meV per atom in nine of ten, but about one magnetic run in fifty ended in another state."}, "notes": ["A learned potential took the relaxation's first steps, and DFT finished it. No distortion of lower symmetry was looked for, except any that an order of spins or orbitals brings, so the crystal may be unstable against one.", "The hull is built from a list of measured and predicted phases of these elements, in the same method. Most of those were relaxed by a learned potential and then loosely by DFT, which in a few left the potential's cell as it was.", "The energies of the metals with a U, and of O₂, F₂ and Cl₂, each have a shift that is fitted to measured formation enthalpies.", "A label such as Fe1 counts that element's sites, in the structure's order.", "The formation energy is relative to Co's fitted energy, Fe's fitted energy, V's fitted energy, black P (measured enthalpies usually start from red P or else from white P, which lies higher) and O₂'s fitted energy.", "In our tests on oxides, the gap in r²SCAN with a U missed measured ones by 0.5 eV on average, and was about as often too wide as too narrow.", "r²SCAN+U can choose the wrong magnetic order, or give one to a crystal that really has none.", "With a U, an order of the d orbitals can distort a crystal far more than it really does."], "caution": "Some of these results are doubtful; see the notes after them.", "structure": {"cell": {"a": 8.272, "b": 8.294, "c": 8.388, "alpha": 61.8, "beta": 61.87, "gamma": 62.32}, "sites": [["Co", "1a", 0, 0, 0], ["Fe", "1a", 0.2907, 0.2926, 0.2952], ["Fe", "1a", 0.5018, 0.5007, 0.4992], ["Fe", "1a", 0.7916, 0.7933, 0.7954], ["V", "1a", 0.1444, 0.1466, 0.1466], ["V", "1a", 0.6469, 0.647, 0.6477], ["P", "1a", 0.0984, 0.695, 0.3968], ["P", "1a", 0.1944, 0.6006, 0.8971], ["P", "1a", 0.3944, 0.0968, 0.6955], ["P", "1a", 0.5985, 0.8978, 0.1949], ["P", "1a", 0.6957, 0.3973, 0.0991], ["P", "1a", 0.8969, 0.1961, 0.6004], ["O", "1a", 0.0409, 0.6452, 0.8203], ["O", "1a", 0.0509, 0.2095, 0.3985], ["O", "1a", 0.0854, 0.8981, 0.2423], ["O", "1a", 0.1408, 0.54, 0.3236], ["O", "1a", 0.1531, 0.754, 0.9725], ["O", "1a", 0.2056, 0.3968, 0.0512], ["O", "1a", 0.2384, 0.0818, 0.8963], ["O", "1a", 0.2535, 0.652, 0.4711], ["O", "1a", 0.3248, 0.1383, 0.5387], ["O", "1a", 0.3946, 0.0514, 0.2073], ["O", "1a", 0.3989, 0.5873, 0.7429], ["O", "1a", 0.4676, 0.254, 0.6537], ["O", "1a", 0.5397, 0.322, 0.142], ["O", "1a", 0.5496, 0.8936, 0.711], ["O", "1a", 0.5848, 0.7434, 0.3958], ["O", "1a", 0.6443, 0.824, 0.0402], ["O", "1a", 0.6526, 0.469, 0.2548], ["O", "1a", 0.7096, 0.5525, 0.8984], ["O", "1a", 0.7426, 0.4003, 0.5848], ["O", "1a", 0.7551, 0.9738, 0.153], ["O", "1a", 0.8193, 0.0418, 0.6439], ["O", "1a", 0.8943, 0.708, 0.5516], ["O", "1a", 0.8995, 0.2433, 0.0843], ["O", "1a", 0.9692, 0.1559, 0.7549]], "relaxed_in": "r²SCAN+U (U = 2.3 eV on Co, 2.5 eV on Fe and 1 eV on V)", "before_relaxation": {"source": "a calculated one from the Alexandria database", "space_group": "R3", "cell": {"a": 8.643, "c": 20.4}, "sites": [["Co", "3a", 0, 0, 0], ["Fe", "3a", 0, 0, 0.2063], ["Fe", "3a", 0, 0, 0.4984], ["Fe", "3a", 0, 0, 0.7072], ["V", "3a", 0, 0, 0.3518], ["V", "3a", 0, 0, 0.8544], ["P", "9b", 0, 0.2961, 0.1018], ["P", "9b", 0.0001, 0.7034, 0.6028], ["O", "9b", 0.0098, 0.8063, 0.6646], ["O", "9b", 0.0112, 0.833, 0.2798], ["O", "9b", 0.0136, 0.1802, 0.7801], ["O", "9b", 0.0148, 0.204, 0.1629], ["O", "9b", 0.1401, 0.4622, 0.7057], ["O", "9b", 0.1405, 0.6773, 0.2078], ["O", "9b", 0.1658, 0.4878, 0.0907], ["O", "9b", 0.166, 0.6779, 0.5925]]}}, "values": {"formation_energy_eV_per_atom": -2.236, "energy_above_hull_meV_per_atom": 69, "band_gap_eV": 1.23, "gap_is_direct": false, "least_direct_gap_eV": 1.27, "density_g_per_cm3": 3.51, "volume_Å3_per_atom": 11.81, "magnetic_order": "ferrimagnetic", "kind_of_order_is_decided_in_this_method": false, "net_moment_μB_per_formula_unit": 1.0, "dimensions_of_bonding": 3, "is_polar": true, "nearest_neighbours_Å": {"P–O": 1.51, "Co–O": 1.87, "Fe–O": 1.9, "V–O": 2.03}, "neighbours": {"Co": "6 O at 1.87 to 2.13 Å [CoO₆ octahedron, uneven bonds, angles 74 to 104°]", "Fe1, Fe2 and Fe3": "6 O at 1.90 to 2.15 Å [FeO₆ octahedron, uneven bonds, angles 74 to 103°]", "V1 and V2": "6 O at 2.03 to 2.11 Å [VO₆ octahedron, angles 76 to 104°]", "P1, P2, P3, P4, P5 and P6": "4 O at 1.51 to 1.57 Å", "O1, O4, O8, O9, O12, O13, O16, O17 and O21": "1 P at 1.51 Å and 1 Fe at 1.90 to 1.91 Å (P–O–Fe 149 to 152°)", "O2, O6, O10, O11, O14, O15, O18, O19 and O22": "1 P at 1.55 to 1.57 Å, 1 Fe at 2.06 to 2.15 Å and 1 V at 2.03 to 2.11 Å", "O3, O7 and O23": "1 P at 1.56 Å, 1 V at 2.03 to 2.11 Å and 1 Co at 2.04 to 2.13 Å", "O5, O20 and O24": "1 P at 1.51 to 1.52 Å and 1 Co at 1.87 to 1.91 Å (P–O–Co 147 to 149°)"}, "shortest_distances_of_other_pairs_Å": {"Co–V": 2.93, "Fe–V": 2.93}, "lowest_mixture_of_other_formulas": [{"formula": "FePO4", "space_group": "P-1", "share_of_atoms": 0.333, "formation_energy_eV_per_atom": -2.197, "structure_is_from": "the Materials Project"}, {"formula": "Co3Fe4(PO4)6", "space_group": "P-1", "share_of_atoms": 0.257, "formation_energy_eV_per_atom": -2.156, "structure_is_from": "the Materials Project"}, {"formula": "VPO4", "space_group": "Cmcm", "share_of_atoms": 0.167, "formation_energy_eV_per_atom": -2.574, "structure_is_from": "the Materials Project"}, {"formula": "VP2O7", "space_group": "P-1", "share_of_atoms": 0.139, "formation_energy_eV_per_atom": -2.462, "structure_is_from": "Alexandria"}, {"formula": "Co(VO)2(PO4)2", "space_group": "P2_1/c", "share_of_atoms": 0.104, "formation_energy_eV_per_atom": -2.382, "structure_is_from": "the Materials Project"}], "energy_above_that_mixture_meV_per_atom": 69}, "notes_on_the_results": {"notes": ["The crystal's relaxation began in space group R3 with 36 atoms in the primitive cell, and didn't keep that symmetry.", "Through its 6 O, Co shares a face with 1 V, and corners with 6 P. Through its 6 O, each Fe shares a face with 1 V, and corners with 6 P. Through its 6 O, V1 shares faces with 1 Co and 1 Fe, and corners with 6 P. Through its 6 O, V2 shares faces with 2 Fe, and corners with 6 P. Through its 4 O, each P shares corners with 1 Co, 3 Fe and 2 V.", "The FePO₄ in the mixture lies 17 meV per atom below a measured form, which is in space group P3_121 (COD 1518115).", "No other structure of this formula was found to lie lower.", "The magnetic order is undecided, since the lowest states are too close to rank with confidence.", "Occupations of the d shells' natural orbitals, out of 1 for each spin, with U = 2.3 eV on Co and 2.5 eV on Fe and 1 eV on V: Co, majority 1.00 × 3, 0.99 × 2 and minority 1.00, 0.28, 0.25, 0.17, 0.15; Fe3, majority 1.00, 0.99 × 4 and minority 0.22, 0.21, 0.11 × 2, 0.08; Fe2, majority 1.00, 0.99 × 4 and minority 0.22, 0.21, 0.11 × 2, 0.08; Fe1, majority 1.00, 0.99 × 4 and minority 0.22, 0.21, 0.11 × 2, 0.08. Other sites are left out.", "The electrons with a U may settle in several states, and this is the lowest that a search found in this cell. The orbitals with a U have less symmetry than the starting structure, and the atoms were free to follow.", "The band gap runs from the top of the valence bands at the zone-boundary point k = (0.5, 0, 0.5) in the minority spin to the bottom of the conduction bands at the zone-boundary point k = (0.5, 0.5, 0) in the other. The least direct gap within one spin lies at the zone-boundary point k = (0, 0, 0.5). Here k is in the reciprocal axes of the conventional cell."]}, "run_times": {"relaxation_and_ground_state": ["The learned potential PET-OMat, first guess at the structure, which DFT may not use (36 atoms): 15 s on 4 vCPUs (AMD EPYC).", "r²SCAN+U single point, 3 runs (36 atoms, 3×3×3 k-mesh, spin-polarised): 43 s to 8.2 min each on 16 vCPUs (AMD EPYC), summing to 14 min.", "r²SCAN+U search for the lowest filling of the orbitals, 3 runs (36 atoms, spin-polarised, light settings): from 98 s (8 k-points) to 23 min (9 k-points) on 4 vCPUs (AMD EPYC), summing to 37 min.", "r²SCAN+U single point, 64 runs: from 18 s (36 atoms, 3×3×3 k-mesh, light settings) to 5.6 min (72 atoms, 72 k-points, spin-polarised) on 16 vCPUs, summing to 46 min.", "r²SCAN+U relaxation, 7 runs (spin-polarised): from 1.7 min (36 atoms, 3×3×3 k-mesh, 9 steps) to 9.5 min (72 atoms, 72 k-points, 5 steps) on 16 vCPUs (AMD EPYC), summing to 32 min.", "r²SCAN+U single point with band energies, 2 runs (36 atoms, 144 k-points, spin-polarised): 2.5 min (bands at 68 k-points) and 4.5 min (bands at 121 k-points) on 16 vCPUs.", "Together these used 29 vCPU-hours."]}}